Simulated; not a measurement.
{"formula": "Cs2Li2P2Se6", "space_group": "C2/m", "property": "Bader charges", "method": {"name": "r²SCAN+rVV10, with Bader's analysis of the density", "program": "our DFT code", "known_error": "In our tests on over 100 crystals, our DFT code's and VASP's mean charges of an element differed by 0.01 e in the median, and by about 0.3 e at most, in perchlorates, where our DFT code's match a calculation with all the electrons."}, "notes": ["A Bader charge is not an oxidation state: in a salt it's usually smaller, and in an alloy it also counts how the atoms share the space.", "Our own script averages the atoms' charges, and gives any maximum of the density on a bond between two like atoms of a non-metal or metalloid to those atoms.", "The remaining notes are on the crystal's structure and ground state.", "The gap in r²SCAN+rVV10 is typically 20 to 30% too narrow, by our tests."], "values": {"mean_charges_e": {"Cs": 0.8, "Li": 0.88, "P": 0.41, "Se": -0.7}, "mean_basin_volumes_Å3": {"Cs": 39.1, "Li": 4.0, "P": 14.8, "Se": 39.4}}, "structure": {"cell": {"a": 13.009, "b": 7.549, "c": 7.357, "beta": 99.39}, "sites": [["Cs", "4i", 0.1587, 0, 0.3357], ["Li", "4g", 0, 0.3132, 0], ["P", "4i", 0.4804, 0, 0.3435], ["Se", "4i", 0.372, 0, 0.7644], ["Se", "8j", 0.1046, 0.2546, 0.7372]], "relaxed_in": "r²SCAN+rVV10", "starting_structure": "a calculated one from the Alexandria database"}, "ground_state": {"method": "r²SCAN+rVV10", "program": "our DFT code", "energy_above_hull_meV_per_atom": 23, "magnetic_order": "none"}, "run_times": {"this_property": ["Our DFT code, r²SCAN+rVV10 single point with Bader charges (12 atoms, 5×5×5 k-mesh): 18 s on 16 vCPUs (Intel Xeon)."]}}